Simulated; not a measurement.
{"series": "O between two crystals of Ir(001)", "what_changes": "its amount", "about": "These values are gathered from the members' own records, and the series may have further members that aren't given here. A pair of members is compared in the methods that have both. The methods disagree on it if two put it in opposite orders, each by more than any stated margin, and it's otherwise too close to tell if one is within that margin. Signs are counted likewise. A percentage is null where the mean size is within the margin. Agreement between methods doesn't show that they're right.", "quantities": [{"quantity": "the specific resistance at 300 K, in fΩ m²", "methods_and_checks": ["Landauer transmission at zero bias between perfect leads, by plane-wave DFT, with every method on one structure. The value is 1/G − (1/G₁ + 1/G₂)/2, where G₁ and G₂ are the ballistic conductances of the two leads alone. A join with foreign atoms is in the lowest form that was found with the conductors' faces free to rearrange, and not as a process would leave it. Leads of one conductor are aligned or twinned, so their clean join has no ordinary grain boundary and little or no resistance, whereas two conductors' has its own. Its values can differ twofold between nearly tied forms, or between repeats. This method missed its lab check. On sharp joins of 27 pairs of elemental metals, the main method differed from the resistances measured in cold, mostly sputtered multilayers by a factor of 1.8 on average, with 16 too high, and several off by over threefold. A magnet counted by a quarter of the sum of its two spins' resistances. Without the 4 pairs that mix most in those samples the mean factor was 1.6. Where two pairs' measurements differ by over 75%, it ordered them rightly 83% of the time. Through a layer of h-BN it was many orders of magnitude under the one measurement, whose transferred sheet may not have been in clean contact. We found no usable measurement for a conducting liner, a residue or a compound's join."], "members": [{"member": "about 3 O atoms per nm²", "note": "It has 3.4 per nm². From the bottom up, the repeat's layers of atoms around the O are 8 Ir / 8 Ir / 1 O / 7 Ir / 1 O / 8 Ir / 8 Ir, with 1.9, 1.2, 0.7, 0.7, 1.2 and 1.9 Å between their mean heights. The plane there that the fewest bonds between the leads' atoms cross has 83% as many as in the lower crystal, counting a bond as fading from 2.8 to 3.13 Å. Other forms, in r²SCAN: 0.236 (0.02 J/m² higher) and 0.241 (0.04 J/m² higher).", "r²SCAN": 0.207, "PBEsol": 0.204, "LAK": 0.213, "PBEsol+SOC": 0.232}, {"member": "about 7.5 O atoms per nm²", "note": "It has 6.8 per nm². From the bottom up, the repeat's layers of atoms around the O are 8 Ir / 8 Ir / 2 O / 7 Ir / 2 O / 8 Ir / 8 Ir, with 1.9, 1.2, 0.9, 0.9, 1.2 and 1.9 Å between their mean heights. The plane there that the fewest bonds between the leads' atoms cross has 75% as many as in the lower crystal, counting a bond as fading from 2.8 to 3.13 Å.", "r²SCAN": 0.404, "PBEsol": 0.389, "LAK": 0.423, "PBEsol+SOC": 0.425}, {"member": "about 15 O atoms per nm²", "note": "It has 15.2 per nm². From the bottom up, the repeat's layers of atoms around the O are 8 Ir / 8 Ir / 8 O + 1 Ir / 6 Ir + 1 O / 8 Ir / 8 Ir, with 1.9, 2.0, 1.6, 1.8 and 1.9 Å between their mean heights. One plane there is crossed by no bond of under 3.13 Å between the leads' atoms. Other forms, in r²SCAN: 0.996 (0.02 J/m² higher) and 1.51 (0.14 J/m² higher).", "r²SCAN": 0.953, "PBEsol": 0.861, "LAK": 1.07, "PBEsol+SOC": 0.938}], "agreement": {"margin": 0.02, "all methods": {"on_each_member's_sign": {"agree": 3, "disagree": 0}, "on_each_pair's_order": {"agree": 3, "disagree": 0}}, "PBEsol against r²SCAN": {"on_each_member's_sign": {"agree": 3, "disagree": 0}, "on_each_pair's_order": {"agree": 3, "disagree": 0}, "mean_difference": -0.0367, "mean_absolute_difference_as_percent_of_the_mean_size": 7.0, "mean_absolute_difference_in_changes_between_members_as_percent_of_their_mean_size": 11.9}, "LAK against r²SCAN": {"on_each_member's_sign": {"agree": 3, "disagree": 0}, "on_each_pair's_order": {"agree": 3, "disagree": 0}, "mean_difference": 0.0473, "mean_absolute_difference_as_percent_of_the_mean_size": 9.1, "mean_absolute_difference_in_changes_between_members_as_percent_of_their_mean_size": 14.9}, "PBEsol+SOC against r²SCAN": {"on_each_member's_sign": {"agree": 3, "disagree": 0}, "on_each_pair's_order": {"agree": 3, "disagree": 0}, "mean_difference": 0.0103, "mean_absolute_difference_as_percent_of_the_mean_size": 3.9, "mean_absolute_difference_in_changes_between_members_as_percent_of_their_mean_size": 5.4}}}, {"quantity": "the least work of separation that was found, with the foreign atoms free to take either face, in J/m²", "methods_and_checks": ["Plane-wave DFT, at 0 K, with the other methods as single points. A join with foreign atoms is in the lowest form that was found with the conductors' faces free to rearrange, and not as a process would leave it. Leads of one conductor are aligned or twinned, so their clean join has no ordinary grain boundary and little or no resistance, whereas two conductors' has its own. Its values can differ twofold between nearly tied forms, or between repeats. The work of separation is the least that was found for a cut at the join, with the foreign atoms free to take any place on either face, so a fast crack may need more. The leads' atoms only relax after each such move, though that can rebuild a face. None comes from or goes to the bulk on parting, so the faces keep any vacancies of the join. Works of adhesion missed our lab check, on 12 similar pairs, nearly all with Cu. Clean cells at 0 K differed from the measurements, most of which were made hot, by 99% of their size on average (10 too high)."], "members": [{"member": "about 3 O atoms per nm²", "note": "It has 3.4 per nm². From the bottom up, the repeat's layers of atoms around the O are 8 Ir / 8 Ir / 1 O / 7 Ir / 1 O / 8 Ir / 8 Ir, with 1.9, 1.2, 0.7, 0.7, 1.2 and 1.9 Å between their mean heights. The plane there that the fewest bonds between the leads' atoms cross has 83% as many as in the lower crystal, counting a bond as fading from 2.8 to 3.13 Å. On parting, 2 Ir of the leads moved by over 1 Å (up to 2.8), and the work includes whatever that rebuilding gains.", "r²SCAN": 4.77, "PBEsol": 5.01, "RPBE": 3.73}, {"member": "about 7.5 O atoms per nm²", "note": "It has 6.8 per nm². From the bottom up, the repeat's layers of atoms around the O are 8 Ir / 8 Ir / 2 O / 7 Ir / 2 O / 8 Ir / 8 Ir, with 1.9, 1.2, 0.9, 0.9, 1.2 and 1.9 Å between their mean heights. The plane there that the fewest bonds between the leads' atoms cross has 75% as many as in the lower crystal, counting a bond as fading from 2.8 to 3.13 Å.", "r²SCAN": 3.74, "PBEsol": 3.9, "RPBE": 2.63}, {"member": "about 15 O atoms per nm²", "note": "It has 15.2 per nm². From the bottom up, the repeat's layers of atoms around the O are 8 Ir / 8 Ir / 8 O + 1 Ir / 6 Ir + 1 O / 8 Ir / 8 Ir, with 1.9, 2.0, 1.6, 1.8 and 1.9 Å between their mean heights. One plane there is crossed by no bond of under 3.13 Å between the leads' atoms. On parting, 2 Ir of the leads moved by over 1 Å (up to 2.7), and the work includes whatever that rebuilding gains.", "r²SCAN": 1.72, "PBEsol": 1.61, "RPBE": 0.72}], "agreement": {"margin": 0.05, "all methods": {"on_each_member's_sign": {"agree": 3, "disagree": 0}, "on_each_pair's_order": {"agree": 3, "disagree": 0}}, "PBEsol against r²SCAN": {"on_each_member's_sign": {"agree": 3, "disagree": 0}, "on_each_pair's_order": {"agree": 3, "disagree": 0}, "mean_difference": 0.0967, "mean_absolute_difference_as_percent_of_the_mean_size": 5.0, "mean_absolute_difference_in_changes_between_members_as_percent_of_their_mean_size": 11.5}, "RPBE against r²SCAN": {"on_each_member's_sign": {"agree": 3, "disagree": 0}, "on_each_pair's_order": {"agree": 3, "disagree": 0}, "mean_difference": -1.05, "mean_absolute_difference_as_percent_of_the_mean_size": 30.8, "mean_absolute_difference_in_changes_between_members_as_percent_of_their_mean_size": 3.6}}}]}